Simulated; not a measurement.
{"formula": "MgGaAs", "space_group": "Cmcm", "property": "relaxed structure and formation energy", "method": {"name": "r²SCAN", "program": "dft", "known_error": "On compounds other than oxides and halides in our tests, it missed measured formation enthalpies by 0.06 eV per atom and volumes by 1.6% on average. Its competing phases and elements may have used any of our builds. Put on one zero, their energies agreed within 0.13 meV per atom in nine of ten, but about one magnetic run in fifty ended in another state."}, "notes": ["A learned potential took the relaxation's first steps, and DFT finished it. No distortion of lower symmetry was looked for, except any that an order of spins or orbitals brings, so the crystal may be unstable against one.", "The hull is built from a list of measured and predicted phases of these elements, in the same method. Most of those were relaxed by a learned potential and then loosely by DFT, which in a few left the potential's cell as it was.", "The states at the Fermi level are averaged over about 0.1 eV.", "Our list of phases has no other structure of this formula, so none was compared."], "values": {"formation_energy_eV_per_atom": -0.434, "energy_above_hull_meV_per_atom": 108, "cohesive_energy_eV_per_atom": 2.91, "band_gap_eV": 0.0, "states_at_fermi_level_per_eV_per_atom": 0.13, "unenhanced_sommerfeld_coefficient_mJ_per_K2_per_mol_of_atoms": 0.3, "density_g_per_cm3": 4.57, "volume_Å3_per_atom": 20.48, "magnetic_order": "none", "dimensions_of_bonding": 3, "is_polar": false, "nearest_neighbours_Å": {"Ga–Ga": 2.46, "Ga–As": 2.53, "Mg–As": 2.68}, "neighbours": {"Mg": "5 As (1 at 2.68 and 4 at 2.88 Å) and 3 Ga (2 at 2.95 and 1 at 3.20 Å)", "Ga": "2 Ga at 2.46 Å, 2 As at 2.53 Å and 3 Mg (2 at 2.95 and 1 at 3.20 Å)", "As": "2 Ga at 2.53 Å and 5 Mg (1 at 2.68 and 4 at 2.88 Å)"}, "shortest_distances_of_other_pairs_Å": {"Mg–Mg": 3.71}, "lowest_mixture_of_other_formulas": [{"formula": "Mg3As2", "space_group": "Ia-3", "share_of_atoms": 0.556, "formation_energy_eV_per_atom": -0.794, "structure_is_from": "the Materials Project"}, {"formula": "GaAs", "space_group": "F-43m", "share_of_atoms": 0.222, "formation_energy_eV_per_atom": -0.454, "structure_is_from": "the Materials Project"}, {"formula": "Ga", "share_of_atoms": 0.222}], "energy_above_that_mixture_meV_per_atom": 108}, "structure": {"cell": {"a": 3.76, "b": 15.154, "c": 4.312}, "sites": [["Mg", "4c", 0, 0.1719, 0.25], ["Ga", "4c", 0, 0.961, 0.25], ["As", "4c", 0, 0.3491, 0.25]], "relaxed_in": "r²SCAN", "before_relaxation": {"source": "a calculated one from the Alexandria database", "space_group": "Cmcm", "cell": {"a": 3.795, "b": 15.601, "c": 4.31}, "sites": [["Mg", "4c", 0, 0.1747, 0.25], ["Ga", "4c", 0, 0.9596, 0.25], ["As", "4c", 0, 0.3491, 0.25]]}}, "notes_on_the_results": {"notes": ["Through its 5 As, Mg shares edges with 8 Mg, and corners with 4 Mg (Mg–As–Mg 167°). That count leaves out Ga.", "The formation energy is relative to hcp Mg, α-Ga and black As (not its usual form).", "No moments survive from a start with parallel spins.", "It has no gap, as the valence and conduction bands overlap, by at least 0.60 eV."]}, "run_times": {"relaxation_and_ground_state": ["The learned potential PET-MAD, first guess at the structure, which DFT may not use (6 atoms): 14 s on 4 vCPUs (AMD EPYC).", "r²SCAN single point, 4 runs (6 atoms): from 5 s (280 k-points, light settings) to 26 s (720 k-points) on 4 vCPUs, summing to 52 s.", "r²SCAN relaxation (6 atoms, 336 k-points, 7 steps): 15 s on 4 vCPUs (AMD EPYC).", "r²SCAN relaxation (6 atoms, 720 k-points, 6 steps): 8 s on 16 vCPUs (AMD EPYC).", "r²SCAN single point with band energies, 2 runs (6 atoms, 450 k-points): 6 s (bands at 302 k-points) and 14 s (bands at 1,003 k-points) on 16 vCPUs (AMD EPYC).", "r²SCAN single point with band energies, 2 runs (6 atoms, 450 k-points): 8 s (bands at 35 k-points) and 14 s (bands at 7 k-points) on 4 vCPUs.", "Together these used 14 vCPU-minutes."]}}